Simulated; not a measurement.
{"material": "amorphous Sn₇₅Zn₁₈Ga₇ oxide", "family": "amorphous oxide semiconductors", "design": {"base": "Sn", "second": "Ga", "second_percent": 7, "third": "Zn", "third_percent": 18, "fourth": null, "fourth_percent": 0}, "nominal_atomic_percent": {"Ga": 2.51, "O": 64.09, "Sn": 26.93, "Zn": 6.46}, "method": "One cell of this glass, which learned potentials quenched from the melt and DFT then relaxed. One cell's values scatter about the glass's. Springs kept the hot anions from pairing. So fast a quench leaves more disorder than a real glass has, and the composition may really crystallise or unmix. VASP then calculated the cells in r²SCAN+rVV10 at one k-point, without spin. A cell counts as relaxed if no force is over 0.15 eV/Å. A learned potential proposes how the ions follow a strain or a field, and directions in which it slides are pinned. That can leave one cell's modulus a fifth too high. The moduli are Voigt's averages, an upper bound. Neighbours are counted within 1.32 times the cation's usual distance to its three nearest anions, and their means are over the cations. The mean bond length averages each kind of bond's median. The formation energy is from the elements' crystals and molecules, whose runs had their own cutoff and k-meshes, with no correction. The electrons' responses are plain r²SCAN's. ε∞ is from our DFT code, by perturbation theory on a 3×3×3 mesh, with the cells as VASP had relaxed them. The ions' part of κ is VASP's, with Born charges from a finite field at one k-point. The spectrum is VASP's, of independent electrons on a 3×3×3 mesh, with the empty bands raised by HSE06's shift. Tauc's line is fitted where α is 30,000 to 200,000 per cm, and no gap is given where it ends well below the cells' lowest transitions. The index is at 633 nm, from our DFT code's ε∞, with that spectrum's dispersion.", "check_against_measurements": {"summary": "Against measurements on dense films and bulk glasses of oxides and oxynitrides, this method's mean error, and its root-mean-square error in a change, were: density 1% low and 5% (45 cases); Young's modulus 18% low and 21% (29 cases); index 1% high and 3% (34 cases); dielectric constant κ 3% low and 37% (76 cases); Tauc gap 13% low and 23% (31 cases, and 1 with no value). Over amorphous materials of all sorts, they were 1% high and 2% for 50 bond lengths, and 1% high and 13% for 53 coordination numbers. No formation energy or thermal conductivity was compared. Those cases had ε∞ from VASP's finite field at one k-point, so the index and κ with our DFT code's ε∞ haven't been compared with measurements.", "properties": {"density": {"bar": "met", "least_change_taken_as_resolved": "12%"}, "Young's modulus": {"bar": "missed, with an error in a change of 21% (23% among films), against a bar of 11% and 64% for predicting no change", "least_change_taken_as_resolved": "26%"}, "refractive index": {"bar": "missed, with an error in a change of 4.1% among films, against a bar of 3.5% and 19% for predicting no change", "least_change_taken_as_resolved": "7%"}, "dielectric constant κ": {"bar": "missed, with an error in a change of 37% (45% among films), against a bar of 15% and 90% for predicting no change", "least_change_taken_as_resolved": "57%"}, "mean bond length": {"bar": "missed, with an error in a change of 2.7% among films, against a bar of 2% and 22% for predicting no change", "least_change_taken_as_resolved": "4%"}, "mean coordination number": {"bar": "missed, with an error in a change of 13% (15% among films), against a bar of 10% and 69% for predicting no change", "least_change_taken_as_resolved": "17%"}}}, "atoms_in_the_cell": {"Ga": 4, "O": 64, "Sn": 26, "Zn": 6}, "density_g_per_cm3": 6.29, "youngs_modulus_gpa": 119.594, "mean_coordination": 5.528, "mean_bond_length_angstrom": 2.053, "formation_energy_ev_per_atom": -1.74, "static_dielectric_constant": 13.775, "refractive_index": 2.107, "tauc_gap_ev": 2.222, "bulk_modulus_gpa": 102.6, "shear_modulus_gpa": 45.796, "electronic_dielectric_constant": 4.212, "hse06_gap_between_levels_at_gamma_ev": 2.069, "failures": [], "structure_from_the_learned_potential": {"cubic_cell_side_angstrom": 10.824, "positions_angstrom": {"Ga": [[0.769, 2.749, 8.788], [5.156, 8.063, 1.445], [4.242, 6.934, 4.582], [3.44, 6.205, 0.007]], "O": [[7.714, 2.593, 8.79], [2.977, 10.794, 3.405], [2.502, 0.021, 0.027], [0.769, 9.213, 2.037], [3.63, 8.649, 5.335], [6.947, 8.912, 6.133], [9.454, 3.528, 4.15], [0.086, 1.591, 7.439], [6.466, 3.007, 1.688], [3.287, 4.895, 1.355], [4.958, 7.626, 7.549], [2.722, 7.12, 3.49], [2.75, 6.402, 6.072], [5.901, 6.459, 5.459], [4.887, 1.873, 8.061], [5.479, 7.522, 3.161], [9.658, 4.086, 6.809], [2.233, 10.477, 7.978], [8.418, 6.579, 5.336], [4.851, 9.979, 8.529], [5.059, 0.621, 10.602], [8.139, 8.604, 3.1], [1.223, 4.508, 4.076], [7.263, 0.095, 8.05], [9.75, 6.973, 0.209], [0.525, 1.249, 1.965], [3.835, 2.08, 2.297], [8.532, 1.103, 2.651], [6.48, 9.156, 0.74], [6.528, 5.643, 8.189], [0.172, 6.405, 5.769], [7.412, 8.221, 9.093], [0.367, 1.533, 4.53], [2.593, 2.463, 9.22], [1.781, 6.866, 0.759], [3.31, 5.393, 9.159], [10.792, 1.243, 9.887], [0.58, 9.472, 4.932], [8.844, 6.117, 2.557], [9.819, 9.388, 7.705], [4.337, 4.326, 6.787], [5.27, 0.372, 5.816], [3.644, 9.04, 1.445], [5.989, 2.448, 4.593], [3.267, 7.957, 9.831], [4.068, 4.948, 4.245], [7.055, 3.592, 6.574], [9.183, 9.819, 1.091], [7.924, 4.904, 10.281], [1.48, 4.063, 7.238], [1.134, 7.145, 8.25], [5.308, 3.654, 10.274], [5.252, 6.585, 0.391], [10.682, 4.341, 9.365], [9.112, 2.952, 0.644], [0.29, 9.208, 9.989], [9.101, 6.337, 8.075], [5.584, 0.016, 2.814], [0.303, 4.479, 1.699], [8.318, 1.109, 5.886], [6.952, 4.771, 3.703], [0.215, 6.952, 3.308], [7.672, 0.708, 0.064], [3.027, 2.314, 5.261]], "Sn": [[7.234, 6.775, 3.705], [9.742, 4.909, 0.354], [0.158, 5.567, 7.612], [1.913, 8.859, 0.284], [9.915, 2.287, 5.826], [3.113, 7.065, 8.024], [9.889, 5.512, 4.328], [7.144, 7.174, 7.076], [1.0, 10.755, 3.458], [4.182, 3.663, 8.661], [0.336, 10.59, 8.493], [8.134, 4.424, 8.166], [6.554, 10.106, 9.724], [4.974, 9.408, 6.591], [3.552, 0.593, 9.138], [1.511, 7.762, 4.971], [5.756, 4.37, 5.239], [7.13, 2.756, 10.707], [6.589, 1.637, 6.943], [9.83, 8.044, 1.955], [7.429, 10.345, 2.151], [4.351, 1.339, 4.189], [2.645, 4.214, 5.564], [3.965, 0.239, 1.492], [9.729, 0.99, 0.796], [1.784, 5.688, 2.416]], "Zn": [[4.686, 3.641, 1.497], [7.591, 2.835, 3.239], [8.438, 10.105, 6.662], [0.312, 2.911, 3.009], [6.708, 6.515, 10.001], [9.607, 8.038, 9.264]]}}, "structure_relaxed_by_dft": {"cubic_cell_side_angstrom": 10.807, "positions_angstrom": {"Ga": [[0.768, 2.755, 8.776], [5.145, 8.054, 1.448], [4.226, 6.917, 4.578], [3.432, 6.199, 0.007]], "O": [[7.715, 2.584, 8.78], [2.976, 10.761, 3.414], [2.495, 0.03, 0.028], [0.76, 9.206, 2.039], [3.594, 8.633, 5.366], [6.926, 8.893, 6.11], [9.433, 3.517, 4.129], [0.088, 1.592, 7.412], [6.463, 2.976, 1.702], [3.286, 4.891, 1.361], [4.964, 7.607, 7.548], [2.698, 7.122, 3.493], [2.748, 6.369, 6.07], [5.887, 6.442, 5.456], [4.888, 1.869, 8.048], [5.467, 7.523, 3.168], [9.646, 4.077, 6.794], [2.237, 10.47, 7.948], [8.408, 6.572, 5.315], [4.836, 9.957, 8.529], [5.057, 0.63, 10.593], [8.133, 8.585, 3.094], [1.211, 4.497, 4.078], [7.251, 0.09, 8.024], [9.742, 6.966, 0.196], [0.544, 1.239, 1.95], [3.828, 2.082, 2.302], [8.554, 1.073, 2.669], [6.471, 9.146, 0.737], [6.514, 5.622, 8.18], [0.167, 6.381, 5.762], [7.398, 8.212, 9.076], [0.377, 1.531, 4.524], [2.597, 2.469, 9.216], [1.762, 6.859, 0.761], [3.305, 5.39, 9.135], [10.772, 1.252, 9.863], [0.562, 9.458, 4.936], [8.82, 6.081, 2.514], [9.808, 9.366, 7.667], [4.331, 4.304, 6.771], [5.264, 0.366, 5.805], [3.631, 9.031, 1.445], [5.983, 2.438, 4.586], [3.261, 7.953, 9.817], [4.052, 4.926, 4.227], [7.052, 3.59, 6.562], [9.163, 9.794, 1.061], [7.906, 4.897, 10.277], [1.475, 4.055, 7.243], [1.13, 7.167, 8.21], [5.305, 3.656, 10.262], [5.252, 6.567, 0.4], [10.655, 4.35, 9.363], [9.101, 2.949, 0.66], [0.291, 9.208, 9.961], [9.078, 6.332, 8.05], [5.581, 0.014, 2.809], [0.321, 4.466, 1.692], [8.305, 1.104, 5.857], [6.931, 4.769, 3.683], [0.194, 6.944, 3.304], [7.662, 0.712, 0.062], [3.019, 2.295, 5.263]], "Sn": [[7.224, 6.763, 3.688], [9.716, 4.911, 0.381], [0.156, 5.567, 7.611], [1.903, 8.852, 0.284], [9.897, 2.288, 5.805], [3.11, 7.065, 8.01], [9.869, 5.495, 4.315], [7.124, 7.16, 7.068], [1.0, 10.737, 3.461], [4.184, 3.661, 8.647], [0.334, 10.581, 8.458], [8.128, 4.414, 8.16], [6.549, 10.097, 9.705], [4.963, 9.395, 6.592], [3.547, 0.601, 9.128], [1.494, 7.748, 4.99], [5.745, 4.359, 5.223], [7.122, 2.759, 10.698], [6.579, 1.635, 6.914], [9.82, 8.034, 1.938], [7.424, 10.328, 2.145], [4.346, 1.325, 4.185], [2.635, 4.194, 5.563], [3.956, 0.246, 1.492], [9.723, 0.988, 0.792], [1.785, 5.68, 2.418]], "Zn": [[4.693, 3.648, 1.514], [7.603, 2.818, 3.238], [8.427, 10.086, 6.625], [0.333, 2.899, 2.993], [6.701, 6.51, 9.988], [9.581, 8.039, 9.244]]}}, "run_times": ["r²SCAN response to a field in our DFT code, 4 runs (98 to 100 atoms): 27 to 30 s each on one H100."]}